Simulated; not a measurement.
{"formula": "Ca2Ni3RuSi4", "space_group": "P-4m2", "property": "Mössbauer parameters", "of": {"nucleus": "99Ru"}, "method": {"name": "r²SCAN", "program": "dft", "known_error": "In our tests its isomer shifts missed 11 measured ones by 0.06 mm/s on average, of a range of 1.9."}, "notes": ["The parameters are for atoms at rest. Velocities are for the γ ray of 89.4 keV. The coupling is eQVzz, for the excited level's tabulated quadrupole moment Q of +231 mb (Stone, IAEA, INDC(NDS)-0833, 2021).", "The isomer shift is against Ru metal, from the density at the nucleus by a straight line that is fitted to the measured shifts of 11 sites. Four of those are complex ions, which we calculated in salts of our own choice. We haven't compared this nucleus's calculated couplings with measured ones."], "structure": {"cell": {"a": 3.951, "c": 9.795}, "sites": [["Ca", "2g", 0, 0.5, 0.2565], ["Ni", "1a", 0, 0, 0], ["Ni", "2g", 0, 0.5, 0.6256], ["Ru", "1b", 0.5, 0.5, 0], ["Si", "1c", 0.5, 0.5, 0.5], ["Si", "1d", 0, 0, 0.5], ["Si", "2g", 0, 0.5, 0.8701]], "relaxed_in": "r²SCAN", "starting_structure": "a calculated one from the Alexandria database"}, "values": {"sites": {"Ru": {"isomer_shift_mm_per_s": -0.19, "quadrupole_coupling_mm_per_s": 0.22, "Vzz_1e21_V_per_m2": 2.79, "asymmetry": 0, "Vzz_axis": "along c"}}}, "ground_state": {"method": "r²SCAN", "program": "dft", "energy_above_hull_meV_per_atom": 11, "magnetic_order": "none"}, "notes_on_the_results": {"notes": ["By Löwdin's projections, Ru's d orbitals hold 7.57 electrons, and dxy + dx²−y² − (dxz + dyz)/2 − dz² is −0.21, with z along the axis of Vzz. These counts move charge from anions to cations, so they compare only between sites with like neighbours, and to about 0.03 electron. A positive imbalance makes Vzz more positive, but uneven p orbitals, which aren't counted, often outweigh it."]}, "run_times": {"this_property": ["r²SCAN single point with electric field gradients (10 atoms, 2,700 k-points): 31 s on 16 vCPUs (AMD EPYC).", "r²SCAN single point with electric field gradients (10 atoms, 1,280 k-points): 54 s on 4 vCPUs (AMD EPYC).", "r²SCAN single point (10 atoms, 588 k-points): 46 s on 4 vCPUs (AMD EPYC).", "Together these used 15 vCPU-minutes."]}}